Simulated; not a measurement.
{"formula": "Ba3La4O9", "space_group": "R3", "property": "refractive index and optical absorption", "method": {"name": "r²SCAN by independent particles, moved to HSE06's gap, without excitons, local fields, phonons or spin–orbit coupling", "program": "dft", "known_error": "In our tests on 54 crystals with direct gaps over 1.2 eV, it missed the refractive index measured below the gap by 3% on average, while Abbe numbers were about a quarter too high, and absorption near the edge was often only half the measured."}, "notes": ["r²SCAN misplaces the f levels of La, so the transitions from or to them are unreliable.", "The remaining notes are on the crystal's structure and ground state.", "The gap in r²SCAN is typically 20 to 30% too narrow, by our tests."], "values": {"refractive_index_at_long_wavelengths": 1.94, "electronic_permittivity": 3.75, "refractive_index_at_589_nm": 1.98, "refractive_index_at_589_nm_by_polarisation": {"across c": 1.98, "along c": 1.97}, "birefringence_at_long_wavelengths": 0.013, "birefringence_at_589_nm": 0.014, "abbe_number": 34, "onset_of_direct_absorption_at_1_per_μm_eV": 4.89, "onset_above_band_gap_eV": 0.51, "onset_of_direct_absorption_at_10_per_μm_eV": 5.45, "direct_absorption_at_589_nm_per_μm": 0, "efficiency_of_an_ideal_solar_cell_0.5_μm_thick_by_direct_absorption_percent": 0.0}, "structure": {"cell": {"a": 6.364, "c": 27.08}, "sites": [["Ba", "3a", 0, 0, 0], ["Ba", "3a", 0, 0, 0.1722], ["Ba", "3a", 0, 0, 0.5729], ["La", "3a", 0, 0, 0.305], ["La", "3a", 0, 0, 0.4324], ["La", "3a", 0, 0, 0.7401], ["La", "3a", 0, 0, 0.8691], ["O", "9b", 0.0183, 0.6154, 0.0333], ["O", "9b", 0.0732, 0.3376, 0.92], ["O", "9b", 0.0776, 0.7357, 0.4791]], "relaxed_in": "r²SCAN", "starting_structure": "a calculated one from the Alexandria database"}, "ground_state": {"method": "r²SCAN", "program": "dft", "energy_above_hull_meV_per_atom": 55, "magnetic_order": "none"}, "notes_on_the_results": {"notes": ["Every transition is moved up by 1.05 eV, which makes the least direct gap 4.38 eV, as in HSE06. That is also its band gap.", "The transition across r²SCAN's least direct gap, at Γ, is weak: its Kane energy 2|p|²/m is 0.16 eV, as a mean over polarisations (0.00 across c and 0.47 along c). The first transition at that point whose mean Kane energy is 1 eV or more lies 1.14 eV higher.", "Direct absorption that is under 1 per μm, but can still matter in a thick piece, begins at the least direct gap of 4.38 eV.", "Some polarisation reaches 1 per μm at 4.78 eV, and at 4.94 eV all of them do, a spread of 0.16 eV. By axis, it is first reached at 4.94 eV across c and 4.78 eV along c.", "Up to 11 eV, the mean ε₂, smoothed, has a peak of 5.3 at 7.4 eV.", "The onsets share the error of HSE06's gap. In our tests on crystals other than halides to which it gave 4 to 6 eV, HSE06 missed 14 measured band gaps by 0.4 eV on average, nearly always too narrow, and 28 edges of absorption by as much, either way."]}, "run_times": {"this_property": ["HSE06 single point with band energies (16 atoms, 25 k-points, bands at 2 k-points): 17 s on 16 vCPUs (AMD EPYC).", "r²SCAN single point with independent-particle optics, 2 runs (16 atoms, 49 k-points): 22 s (1 k-point for the optics, 93 empty bands) and 15 min (125 empty bands) on 4 vCPUs (AMD EPYC).", "Together these used 66 vCPU-minutes."]}}